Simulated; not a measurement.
{"formula": "Pd2Si", "space_group": "R-3m", "property": "optical response and colour of a metal", "method": {"name": "r²SCAN", "program": "dft", "known_error": "In our tests on 21 metals, its reflectance near 633 nm missed the measured one by 4 percentage points in the median, but by 19 to 28 in copper, TiN and AuAl₂, and in an earlier test by 38 in VN."}, "notes": ["The spectrum is that of independent particles, without local fields or spin–orbit coupling. The free electrons' damping isn't calculated, but taken as 0.1 eV. The transitions between bands are smeared by 0.1 eV, and their lifetimes, which would smooth peaks and dips, are left out.", "A reflectance is a flat surface's at normal incidence, and the colour is that of its mirror reflection in daylight. They and ε are means over polarisations. The film is free-standing and has that mean ε, and the sunlight is AM1.5G. The sphere is far smaller than the wavelength, and a value for a range is a mean over photon energy.", "The lowest plasmon is taken as the first energy at which ε₁ rises through zero with an ε₂ under 2, or under 5 if that zero is sharp. The strongest peak of energy loss can lie far higher. Over 8 eV ε₁ often grazes zero, so the plasmon can be many eV wide, and another zero could have counted. Its energy hasn't been tested against measurement."], "structure": {"cell": {"a": 4.024, "c": 19.014}, "sites": [["Pd", "6c", 0, 0, 0.1256], ["Pd", "6c", 0, 0, 0.291], ["Si", "6c", 0, 0, 0.4209]], "relaxed_in": "r²SCAN", "starting_structure": "a calculated one from the Alexandria database"}, "values": {"unscreened_plasma_energy_of_free_electrons_eV": 6.15, "least_unscreened_plasma_energy_over_polarisations_eV": 5.64, "polarisation_of_plasmon_and_onset": "across c", "lowest_plasmon_eV": 18.67, "interband_onset_eV": null, "reflectance_percent": {"450 nm": 43, "550 nm": 55, "633 nm": 53, "650 nm": 53}, "permittivity_at_633_nm": {"ε1": -2.5, "ε2": 14}, "interband_ε2": {"0.5 eV": 21, "0.75 eV": 24, "1 eV": 29, "1.25 eV": 20, "1.5 eV": 14, "2 eV": 14, "3 eV": 8.4, "5 eV": 7.4}, "plasmonic_quality_−ε1/ε2_at_633_nm": 0.17, "colour_CIELAB": {"L*": 78, "a*": -5, "b*": 10, "C*": 11}, "sunlight_absorbed_by_an_opaque_piece_percent": 39, "daylight_through_a_10_nm_film_percent": 31, "width_of_hyperbolic_range_eV": 0.0, "absorption_of_a_small_sphere_in_water_um2_per_um3": {"400 to 700 nm": 23, "700 to 1350 nm": 6.5}, "mean_interband_ε2_from_800_to_2500_nm": 22}, "measured": ["Measured on Pd2Si (P-62m): plasma energy 2.8 eV (Drude fit to optical constants)."], "ground_state": {"method": "r²SCAN", "program": "dft", "energy_above_hull_meV_per_atom": 85, "magnetic_order": "none"}, "notes_on_the_results": {"notes": ["The free electrons' plasma energy is 6.15 eV (6.4 across c and 5.6 along c). The plasmon is given for light polarised across c, where the crystal conducts best. That polarisation's ε₁ first rises through zero at 2.91 eV, but with an ε₂ of 8.1 that is too damped to count as a plasmon. The lowest zero that is sharp, or has little loss, is the plasmon at 18.67 eV.", "Up to 8 eV, the mean ε₂ of the transitions between bands has local peaks of 30 at 1.0 eV and 9.9 at 3.9 eV. For light polarised across c, the ε₂ of the transitions between bands is already over 1 at 0.3 eV, the lowest energy that is looked at, so no onset is given. A clear window, in which it stays under 1 just above the plasmon, is looked for only where the plasmon lies under 5 eV.", "At 633 nm, by axis, ε is −4.5 + 14i across c and 1.6 + 15i along c. Depending on the polarisation, it reflects 55% across c and 47% along c, a contrast of 9 points by the unrounded values.", "The absorption of a small sphere of it in water has no strong, clear peak between 0.5 and 5 eV, but rises to 54 μm² per μm³ by 5 eV. The sphere's plasmon needs ε₁ near −3.5 and a small ε₂.", "From 5.98 eV to 6.57 eV, ε₁ is negative for one polarisation and positive for another, and that is the widest of several such stretches. But to count as hyperbolic it has to be larger in size than ε₂ in both, and no such range is 0.05 eV wide. Within that stretch it comes nearest at 6.20 eV, where ε is −0.82 + 6.3i across c and 0.35 + 5.8i along c.", "The remaining notes are on the crystal's structure and ground state.", "The crystal lies 85 meV per atom above another structure of this formula, a measured one (COD 9017376) in space group P-62m."]}, "run_times": {"this_property": ["r²SCAN single point with independent-particle optics (6 atoms, 864 k-points, 48 empty bands): 28 min on 4 vCPUs (AMD EPYC)."]}}